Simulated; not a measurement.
{"formula": "Ac2AlRhO6", "space_group": "Fm-3m", "property": "electric field gradients and quadrupole couplings", "method": {"name": "r²SCAN", "program": "dft", "known_error": "In our tests on 74 crystals, 83 quadrupole couplings of various elements lay typically 10% from the measured ones, and within 25% four times in five, though small ones can be far off."}, "notes": ["The gradients are for atoms at rest. Vzz is the tensor's principal value of largest size. A coupling is the size of eQVzz/h, for the isotope's tabulated quadrupole moment Q (Stone, IAEA, INDC(NDS)-0833, 2021).", "The values leave out spin–orbit coupling.", "The remaining notes are on the crystal's structure and ground state.", "In our tests on compounds of Rh, Ir, Pd, Pt or Au with oxygen or a halogen, the gap in r²SCAN was typically 30 to 50% narrower than HSE06's, which may itself be too wide."], "values": {"sites": {"Al": {"Vzz_1e21_V_per_m2": 0.0}, "Rh": {"Vzz_1e21_V_per_m2": 0.0}, "Ac": {"Vzz_1e21_V_per_m2": 0.0}, "O": {"Vzz_1e21_V_per_m2": 8.39, "asymmetry": 0.0, "Vzz_axis": "along ⟨100⟩ (along its bonds to Al and Rh)", "isotope": "17O", "quadrupole_coupling_size_MHz": 5.2, "highest_NQR_line_MHz": 1.56}}}, "structure": {"cell": {"a": 7.857}, "sites": [["Al", "4a", 0, 0, 0], ["Rh", "4b", 0.5, 0.5, 0.5], ["Ac", "8c", 0.25, 0.25, 0.25], ["O", "24e", 0.2413, 0, 0]], "relaxed_in": "r²SCAN", "starting_structure": "a calculated one from the Alexandria database"}, "ground_state": {"method": "r²SCAN", "program": "dft", "energy_above_hull_meV_per_atom": 8, "magnetic_order": "none"}, "notes_on_the_results": {"notes": ["Among the atoms of O, Vzz lies along 3 different directions.", "By Löwdin's projections, O's p orbital along the axis of Vzz holds 1.54 electrons, and the two across it 1.72 each on average. These counts move charge from anions to cations, so they compare only between sites with like neighbours, and to about 0.03 electron. In our tests an imbalance of under 0.2 electron followed the gradient poorly."]}, "run_times": {"this_property": ["r²SCAN single point with electric field gradients (10 atoms, 7×7×7 k-mesh): 9 s on 4 vCPUs (Intel Xeon).", "r²SCAN single point (10 atoms, 7×7×7 k-mesh): 10 s on 4 vCPUs (Intel Xeon).", "Together these used 76 vCPU-seconds."]}}